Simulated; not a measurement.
{"series": "Ions by the loss of vinyl from MH3(vinyl), in the gas", "what_changes": "the central atom, M", "about": "These values are gathered from the members' own records, and the series may have further members that aren't given here. A pair of members is compared in the methods that have both. The methods disagree on it if two put it in opposite orders, each by more than any stated margin, and it's otherwise too close to tell if one is within that margin. Signs are counted likewise. A percentage is null where the mean size is within the margin. Agreement between methods doesn't show that they're right.", "quantities": [{"quantity": "the threshold at 0 K of dissociative attachment, with the electron on what is lost, in eV", "methods_and_checks": ["A threshold is the least energy that an electron has to bring for the parts at rest, with no barrier or resonance calculated, and a negative one means that the step gives out energy. Single points in PySCF, in a triple-zeta basis with diffuse functions (quadruple zeta for CCSD(T)), on ωB97X-D3(BJ) structures, with a shared spin–orbit shift and, unless the value is vertical, zero-point energy. A member may never have been made. Each ion has the lowest form that any start reached. Other isomers weren't searched for, and may lie lower. Thresholds of attachment aren't checked against measurements."], "members": [{"member": "e⁻ + SiH3(vinyl) → SiH3 + C2H3⁻", "ωB97M-V": 3.43, "PBE0-D3(BJ)": 3.41, "r²SCAN-D4": 3.29, "B2GP-PLYP-D3(BJ)": 3.46, "CCSD(T)": 3.4}, {"member": "e⁻ + GeH3(vinyl) → GeH3 + C2H3⁻", "ωB97M-V": 2.92, "PBE0-D3(BJ)": 3.02, "r²SCAN-D4": 2.91, "B2GP-PLYP-D3(BJ)": 3.07, "CCSD(T)": 2.99}, {"member": "e⁻ + SnH3(vinyl) → SnH3 + C2H3⁻", "ωB97M-V": 2.52, "PBE0-D3(BJ)": 2.6, "r²SCAN-D4": 2.48, "B2GP-PLYP-D3(BJ)": 2.65, "CCSD(T)": 2.58}], "agreement": {"margin": 0.05, "all methods": {"on_each_member's_sign": {"agree": 3, "disagree": 0}, "on_each_pair's_order": {"agree": 3, "disagree": 0}}, "PBE0-D3(BJ) against ωB97M-V": {"on_each_member's_sign": {"agree": 3, "disagree": 0}, "on_each_pair's_order": {"agree": 3, "disagree": 0}, "mean_difference": 0.0533, "mean_absolute_difference_as_percent_of_the_mean_size": 2.3, "mean_absolute_difference_in_changes_between_members_as_percent_of_their_mean_size": 13.2}, "r²SCAN-D4 against ωB97M-V": {"on_each_member's_sign": {"agree": 3, "disagree": 0}, "on_each_pair's_order": {"agree": 3, "disagree": 0}, "mean_difference": -0.0633, "mean_absolute_difference_as_percent_of_the_mean_size": 2.1, "mean_absolute_difference_in_changes_between_members_as_percent_of_their_mean_size": 14.3}, "B2GP-PLYP-D3(BJ) against ωB97M-V": {"on_each_member's_sign": {"agree": 3, "disagree": 0}, "on_each_pair's_order": {"agree": 3, "disagree": 0}, "mean_difference": 0.103, "mean_absolute_difference_as_percent_of_the_mean_size": 3.5, "mean_absolute_difference_in_changes_between_members_as_percent_of_their_mean_size": 13.2}, "CCSD(T) against ωB97M-V": {"on_each_member's_sign": {"agree": 3, "disagree": 0}, "on_each_pair's_order": {"agree": 3, "disagree": 0}, "mean_difference": 0.0333, "mean_absolute_difference_as_percent_of_the_mean_size": 1.8, "mean_absolute_difference_in_changes_between_members_as_percent_of_their_mean_size": 11.0}}}, {"quantity": "the threshold at 0 K of dissociative ionisation, in eV", "methods_and_checks": ["A threshold is the least energy that an electron has to bring for the parts at rest, with no barrier or resonance calculated, and a negative one means that the step gives out energy. Single points in PySCF, in a triple-zeta basis with diffuse functions (quadruple zeta for CCSD(T)), on ωB97X-D3(BJ) structures, with a shared spin–orbit shift and, unless the value is vertical, zero-point energy. A member may never have been made. Each ion has the lowest form that any start reached. Other isomers weren't searched for, and may lie lower. The check that follows covers only the members that are marked as within it. On 16 measured thresholds of dissociative ionisation (of halomethanes, three hydrides and three carbonyls), ωB97M-V is off by a mean of 0.25 eV (2.1%), which passes the limit of 3% that was set beforehand, as do its trends."], "members": [{"member": "e⁻ + SiH3(vinyl) → SiH3⁺ + C2H3 + 2 e⁻", "ωB97M-V": 12.1, "PBE0-D3(BJ)": 12.16, "r²SCAN-D4": 12.09, "B2GP-PLYP-D3(BJ)": 12.08, "CCSD(T)": 12.17}, {"member": "e⁻ + GeH3(vinyl) → GeH3⁺ + C2H3 + 2 e⁻", "ωB97M-V": 11.52, "PBE0-D3(BJ)": 11.55, "r²SCAN-D4": 11.52, "B2GP-PLYP-D3(BJ)": 11.57, "CCSD(T)": 11.63}, {"member": "e⁻ + SnH3(vinyl) → SnH3⁺ + C2H3 + 2 e⁻", "ωB97M-V": 10.78, "PBE0-D3(BJ)": 10.75, "r²SCAN-D4": 10.68, "B2GP-PLYP-D3(BJ)": 10.81, "CCSD(T)": 10.86}], "agreement": {"margin": 0.05, "all methods": {"on_each_member's_sign": {"agree": 3, "disagree": 0}, "on_each_pair's_order": {"agree": 3, "disagree": 0}}, "PBE0-D3(BJ) against ωB97M-V": {"on_each_member's_sign": {"agree": 3, "disagree": 0}, "on_each_pair's_order": {"agree": 3, "disagree": 0}, "mean_difference": 0.02, "mean_absolute_difference_as_percent_of_the_mean_size": 0.3, "mean_absolute_difference_in_changes_between_members_as_percent_of_their_mean_size": 6.8}, "r²SCAN-D4 against ωB97M-V": {"on_each_member's_sign": {"agree": 3, "disagree": 0}, "on_each_pair's_order": {"agree": 3, "disagree": 0}, "mean_difference": -0.0367, "mean_absolute_difference_as_percent_of_the_mean_size": 0.3, "mean_absolute_difference_in_changes_between_members_as_percent_of_their_mean_size": 7.6}, "B2GP-PLYP-D3(BJ) against ωB97M-V": {"on_each_member's_sign": {"agree": 3, "disagree": 0}, "on_each_pair's_order": {"agree": 3, "disagree": 0}, "mean_difference": 0.02, "mean_absolute_difference_as_percent_of_the_mean_size": 0.3, "mean_absolute_difference_in_changes_between_members_as_percent_of_their_mean_size": 5.3}, "CCSD(T) against ωB97M-V": {"on_each_member's_sign": {"agree": 3, "disagree": 0}, "on_each_pair's_order": {"agree": 3, "disagree": 0}, "mean_difference": 0.0867, "mean_absolute_difference_as_percent_of_the_mean_size": 0.8, "mean_absolute_difference_in_changes_between_members_as_percent_of_their_mean_size": 3.0}}}, {"quantity": "the threshold at 0 K of dissociative attachment, with the electron on what remains, in eV", "methods_and_checks": ["A threshold is the least energy that an electron has to bring for the parts at rest, with no barrier or resonance calculated, and a negative one means that the step gives out energy. Single points in PySCF, in a triple-zeta basis with diffuse functions (quadruple zeta for CCSD(T)), on ωB97X-D3(BJ) structures, with a shared spin–orbit shift and, unless the value is vertical, zero-point energy. A member may never have been made. Each ion has the lowest form that any start reached. Other isomers weren't searched for, and may lie lower. Thresholds of attachment aren't checked against measurements."], "members": [{"member": "e⁻ + SiH3(vinyl) → SiH3⁻ + C2H3", "ωB97M-V": 2.68, "PBE0-D3(BJ)": 2.62, "r²SCAN-D4": 2.48, "B2GP-PLYP-D3(BJ)": 2.82, "CCSD(T)": 2.7}, {"member": "e⁻ + GeH3(vinyl) → GeH3⁻ + C2H3", "ωB97M-V": 1.99, "PBE0-D3(BJ)": 1.97, "r²SCAN-D4": 1.79, "B2GP-PLYP-D3(BJ)": 2.14, "CCSD(T)": 2.05}, {"member": "e⁻ + SnH3(vinyl) → SnH3⁻ + C2H3", "ωB97M-V": 1.36, "PBE0-D3(BJ)": 1.29, "r²SCAN-D4": 1.09, "B2GP-PLYP-D3(BJ)": 1.43, "CCSD(T)": 1.35}], "agreement": {"margin": 0.05, "all methods": {"on_each_member's_sign": {"agree": 3, "disagree": 0}, "on_each_pair's_order": {"agree": 3, "disagree": 0}}, "PBE0-D3(BJ) against ωB97M-V": {"on_each_member's_sign": {"agree": 3, "disagree": 0}, "on_each_pair's_order": {"agree": 3, "disagree": 0}, "mean_difference": -0.05, "mean_absolute_difference_as_percent_of_the_mean_size": 2.5, "mean_absolute_difference_in_changes_between_members_as_percent_of_their_mean_size": 3.8}, "r²SCAN-D4 against ωB97M-V": {"on_each_member's_sign": {"agree": 3, "disagree": 0}, "on_each_pair's_order": {"agree": 3, "disagree": 0}, "mean_difference": -0.223, "mean_absolute_difference_as_percent_of_the_mean_size": 11.1, "mean_absolute_difference_in_changes_between_members_as_percent_of_their_mean_size": 5.3}, "B2GP-PLYP-D3(BJ) against ωB97M-V": {"on_each_member's_sign": {"agree": 3, "disagree": 0}, "on_each_pair's_order": {"agree": 3, "disagree": 0}, "mean_difference": 0.12, "mean_absolute_difference_as_percent_of_the_mean_size": 6.0, "mean_absolute_difference_in_changes_between_members_as_percent_of_their_mean_size": 6.1}, "CCSD(T) against ωB97M-V": {"on_each_member's_sign": {"agree": 3, "disagree": 0}, "on_each_pair's_order": {"agree": 3, "disagree": 0}, "mean_difference": 0.0233, "mean_absolute_difference_as_percent_of_the_mean_size": 1.5, "mean_absolute_difference_in_changes_between_members_as_percent_of_their_mean_size": 5.3}}}]}